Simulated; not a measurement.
{"formula": "PdAs2", "space_group": "Pa-3", "property": "Bader charges", "method": {"name": "r²SCAN, with Bader's analysis of the density", "program": "our DFT code", "known_error": "In our tests on over 100 crystals, our DFT code's and VASP's mean charges of an element differed by 0.01 e in the median, and by about 0.3 e at most, in perchlorates, where our DFT code's match a calculation with all the electrons."}, "notes": ["A Bader charge is not an oxidation state: in a salt it's usually smaller, and in an alloy it also counts how the atoms share the space.", "Our own script averages the atoms' charges, and gives any maximum of the density on a bond between two like atoms of a non-metal or metalloid to those atoms.", "Electrons between the atoms, as in an electride, count as an atom's unless the density has a maximum there."], "structure": {"cell": {"a": 6.028}, "sites": [["Pd", "4a", 0, 0, 0], ["As", "8c", 0.3841, 0.3841, 0.3841]], "relaxed_in": "r²SCAN", "starting_structure": "a measured one from the Crystallography Open Database"}, "values": {"mean_charges_e": {"Pd": -0.11, "As": 0.06}, "mean_basin_volumes_Å3": {"Pd": 17.0, "As": 18.9}}, "ground_state": {"method": "r²SCAN", "program": "our DFT code", "energy_above_hull_meV_per_atom": 0, "magnetic_order": "none"}, "run_times": {"this_property": ["Our DFT code, r²SCAN single point with Bader charges (12 atoms, 432 k-points): 18 s on 4 vCPUs (AMD EPYC)."]}}